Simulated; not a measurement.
{"formula": "Ni2CuAgN", "space_group": "P4/mmm", "property": "electric field gradients and quadrupole couplings", "method": {"name": "r²SCAN", "program": "our DFT code", "known_error": "In our tests on 74 crystals, none a known magnet or with a U, 83 quadrupole couplings lay typically 10% from the measured ones, but small ones can be far off, and in four salts with nearly degenerate d orbitals Fe's Mössbauer splittings were mostly 1.6 to 3 times too large."}, "notes": ["The gradients are for atoms at rest. Vzz is the tensor's principal value of largest size. A coupling is the size of eQVzz/h, for the isotope's tabulated quadrupole moment Q (Stone, IAEA, INDC(NDS)-0833, 2021).", "The gradient at Ni is less sure than the known error says. In our repeats of gradients over 0.3 × 10²¹ V/m² that passed our other checks, our DFT code's and VASP's sizes differed by over a quarter at 17 of 48 sites of Ni and 12 of 44 of Ir, against 4% of all others.", "The gradients are those of the magnetic state, whose order, uneven filling of the orbitals or slight distortion can give a site a gradient or an asymmetry that the structure's symmetry forbids. Where it makes a site's atoms differ, the largest is given. An NQR line leaves out the hyperfine field of that order, which would split it."], "caution": "Some of these results are doubtful; see the notes after them.", "structure": {"cell": {"a": 3.758, "c": 3.947}, "sites": [["Ni", "2e", 0, 0.5, 0.5], ["Cu", "1a", 0, 0, 0], ["Ag", "1c", 0.5, 0.5, 0], ["N", "1b", 0, 0, 0.5]], "relaxed_in": "r²SCAN", "starting_structure": "a calculated one from the Alexandria database"}, "values": {"sites": {"Ni": {"Vzz_1e21_V_per_m2": 3.93, "asymmetry": 0.17, "isotope": "61Ni", "quadrupole_coupling_size_MHz": 15.4, "highest_NQR_line_MHz": 7.73}, "Cu": {"Vzz_1e21_V_per_m2": 0.64, "asymmetry": 0.0, "Vzz_axis": "along c (towards a neighbouring N)", "isotope": "63Cu", "quadrupole_coupling_size_MHz": 3.43, "highest_NQR_line_MHz": 1.71}, "Ag": {"Vzz_1e21_V_per_m2": -3.72, "asymmetry": 0.0}, "N": {"Vzz_1e21_V_per_m2": 2.78, "asymmetry": 0.0, "isotope": "14N", "quadrupole_coupling_size_MHz": 1.37, "highest_NQR_line_MHz": 1.03}}}, "ground_state": {"method": "r²SCAN", "program": "our DFT code", "energy_above_hull_meV_per_atom": 43, "magnetic_order": "ferromagnetic", "kind_of_order_is_decided_in_this_method": false}, "notes_on_the_results": {"notes": ["By Löwdin's projections, Cu's d orbitals hold 9.67 electrons, and dxy + dx²−y² − (dxz + dyz)/2 − dz² is +0.24, with z along the axis of Vzz. These counts move charge from anions to cations, so they compare only between sites with like neighbours, and to about 0.03 electron. A positive imbalance makes Vzz more positive, but uneven p orbitals, which aren't counted, often outweigh it.", "At Ni, Ag and N, a coarser mesh of k-points may change the gradient by up to a quarter, or by 0.04 × 10²¹ V/m² where it is small.", "The remaining notes are on the crystal's structure and ground state.", "The magnetic order is undecided, since the lowest states are too close to rank with confidence. DFT often gives a metal weak moments that the real one lacks, so this one's may not be real."]}, "run_times": {"this_property": ["Our DFT code, r²SCAN single point with electric field gradients (5 atoms, 6,776 k-points, spin-polarised): 51 s on 16 vCPUs (AMD EPYC).", "Our DFT code, r²SCAN single point with electric field gradients (5 atoms, 3,168 k-points, spin-polarised): 1.8 min on 4 vCPUs (AMD EPYC).", "Our DFT code, r²SCAN single point (5 atoms, 1,568 k-points, spin-polarised): 65 s on 4 vCPUs (AMD EPYC).", "Together these used 25 vCPU-minutes."]}}